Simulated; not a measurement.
{"formula": "HoCu4In", "space_group": "F-43m", "property": "surface energy and work function", "of": {"face": "(1 0 0)", "terminations": ["Ho, with 2 Cu at 0.89 Å beneath it as cut", "2 Cu, with In at 0.90 Å beneath it as cut"]}, "method": {"name": "r²SCAN on a slab", "program": "our DFT code", "known_error": "In our r²SCAN tests, work functions were 0.2 eV too low on average and up to 0.7 (37 faces of 16 crystals), and five elements' mean surface energies within 21% of measurement; compounds' are untested."}, "notes": ["The surface stress is rough: in our test on one face of a metal, it went from 0.8 to 1.9 N/m with the mesh and the thickness.", "The cut breaks 23.5 Ho–Cu (2.96 Å), 15.7 Cu–Cu (2.52 Å), 15.7 Cu–In (2.96 Å) and 7.8 Ho–In (3.09 Å) bonds per nm², for the two new faces together.", "The slab's two sides differ, so its energy and stress are their means, and any pair of numbers is in the order of the terminations.", "The slab is bare and stoichiometric. A learned potential (PET-OMat) chose its cut and starting positions, from which r²SCAN relaxed it, with its middle held. A reconstruction may have been missed, and no other thickness was tried.", "The remaining notes are on the crystal's structure and ground state.", "Ho is calculated as trivalent, with its 4f electrons held in the core, so their moment and levels are left out. Its PAW file is pslibrary's, regenerated with an added f projector that was set by agreement with VASP."], "structure": {"cell": {"a": 7.147}, "sites": [["Ho", "4a", 0, 0, 0], ["Cu", "16e", 0.6247, 0.6247, 0.6247], ["In", "4c", 0.25, 0.25, 0.25]], "relaxed_in": "r²SCAN", "starting_structure": "a calculated one from the Open Quantum Materials Database", "slab": {"atoms": 24, "thickness_A": 14.3, "surface_cell": {"a": 5.05, "b": 5.05, "gamma": 90.0}}}, "values": {"mean_surface_energy_J_per_m2": 1.66, "work_function_eV": [3.04, 4.17], "mean_tensile_surface_stress_averaged_over_directions_N_per_m": 2.3, "outer_atoms_move_out_from_slab_middle_A": [{"Ho": -0.06}, {"Cu": -0.17}]}, "ground_state": {"method": "r²SCAN", "program": "our DFT code", "energy_above_hull_meV_per_atom": 0, "magnetic_order_without_4f_moments": "none"}, "notes_on_the_results": {"notes": ["Another cut of this face gives 1.61 J/m²."]}, "run_times": {"this_property": ["The learned potential PET-OMat, first guess at the structure, which DFT may not use (6 atoms): 10 s on 4 vCPUs (AMD EPYC).", "The learned potential PET-OMat, screening and relaxations of candidate slabs, 4 runs (at most 112 atoms): from 44 s (1 face) to 2.1 min (7 faces) on 16 vCPUs (AMD EPYC), summing to 4.3 min.", "Our DFT code, r²SCAN relaxation in a fixed cell, 6 runs (cell with vacuum): from 22 s (24 atoms, 64 k-points, 4 steps) to 66 s (30 atoms, 48 k-points, 5 steps) on 16 vCPUs (AMD EPYC), summing to 4.6 min.", "Our DFT code, r²SCAN single point, 7 runs: from 33 s (24 atoms, 121 k-points, cell with vacuum) to 97 s (30 atoms, 88 k-points, cell with vacuum) on 16 vCPUs (AMD EPYC), summing to 7.2 min.", "Our DFT code, r²SCAN single point, 3 runs (6 atoms): from 1.7 min (1,936 k-points) to 2.8 min (2,288 k-points) on 4 vCPUs (AMD EPYC), summing to 6.5 min.", "Together these used 4.7 vCPU-hours.", "These runs were for 6 cuts of its faces together."]}}